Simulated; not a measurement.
{"formula": "Ni2InSn", "space_group": "Pmm2", "property": "Bader charges", "method": {"name": "r²SCAN, with Bader's analysis of the density", "program": "our DFT code", "known_error": "In our tests on over 100 crystals, our DFT code's and VASP's mean charges of an element differed by 0.01 e in the median, and by about 0.3 e at most, in perchlorates, where our DFT code's match a calculation with all the electrons."}, "notes": ["Sites are numbered by element in the order of the structure's list, and are given only where an element's atoms differ by 0.05 e or more.", "A Bader charge is not an oxidation state: in a salt it's usually smaller, and in an alloy it also counts how the atoms share the space.", "Our own script averages the atoms' charges, and gives any maximum of the density on a bond between two like atoms of a non-metal or metalloid to those atoms.", "Electrons between the atoms, as in an electride, count as an atom's unless the density has a maximum there.", "The values leave out spin–orbit coupling."], "structure": {"cell": {"a": 4.368, "b": 5.189, "c": 8.99}, "sites": [["Ni", "1a", 0, 0, 0], ["Ni", "1b", 0, 0.5, 0.4988], ["Ni", "2g", 0, 0.2502, 0.7494], ["Ni", "2g", 0, 0.2514, 0.2511], ["In", "1c", 0.5, 0, 0.1646], ["In", "1c", 0.5, 0, 0.8328], ["In", "1d", 0.5, 0.5, 0.6684], ["Sn", "1a", 0, 0, 0.502], ["Sn", "1b", 0, 0.5, 0.9981], ["Sn", "1d", 0.5, 0.5, 0.3338]], "relaxed_in": "r²SCAN", "starting_structure": "a calculated one from the Materials Project"}, "values": {"mean_charges_e": {"Ni": -0.35, "In": 0.35, "Sn": 0.35}, "charges_of_unlike_sites_e": {"Sn1": 0.43, "Sn2": 0.42, "Sn3": 0.21}, "mean_basin_volumes_Å3": {"Ni": 13.3, "In": 19.3, "Sn": 22.1}}, "ground_state": {"method": "r²SCAN", "program": "our DFT code", "energy_above_hull_meV_per_atom": 30, "magnetic_order": "none"}, "notes_on_the_results": {"notes": ["The remaining notes are on the crystal's structure and ground state.", "The crystal lies 30 meV per atom above another structure of this formula, one from our own calculations in space group Pmm2 too but with its atoms arranged differently."]}, "run_times": {"this_property": ["Our DFT code, r²SCAN single point with Bader charges (12 atoms, 448 k-points): 24 s on 16 vCPUs (AMD EPYC)."]}}